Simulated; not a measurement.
{"formula": "BiCuO2", "space_group": "P2_1/m", "property": "doping limits", "method": {"name": "r²SCAN+rVV10 supercells of the charged native defects, at one k-point, corrected for their size, and set against HSE06's band edges", "program": "VASP 6.6.1, with our DFT code for the band edges and the permittivity, and pydefect 0.10.1 for the correction", "known_error": "Where two crystals' limits differed by 0.75 eV or more, the one with the lower value had reached the higher measured carrier density in 26 of 26 p-type pairs, mostly against three oxides, and 36 of 47 n-type ones, and in wide gaps the limits can be too hopeful by 0.7 eV or more."}, "notes": ["The limits are from vacancies of Bi, Cu and O; interstitial Bi, Cu and O; the antisites O on Cu, O on Bi, Cu on O, Bi on O, Bi on Cu and Cu on Bi. Net charges are in brackets, with any spin. With its electrons paired, each is taken at its usual charges, or, if it has none, at growing charges of both signs, up to one that is too great for it, and beyond 4 only as far as its ions' full charges lead. Unpaired electrons are tried where one of those states has a level for them. A listed state needn't be the defect's stable one anywhere in the gap, and at a high charge may include carriers that the host traps beside it. The supercell has 64 atoms, and its images lie 9.7 Å apart. There, at one mean-value k-point, away from Γ, VASP relaxed 93 defect structures with PBEsol, and then, with r²SCAN+rVV10, each defect's best at each charge that it held. A relaxation stops, often at its first step in the second functional, once it is predicted to gain under 4 meV more in the first or 8 meV in the second, and that gain is counted. One that runs out of steps may have up to 50 meV left. The size correction (after Kumagai and Oba) uses a static permittivity of 7 to 37 by axis.", "A limit is the Fermi level at which the first of these native defects costs nothing, and says nothing of whether a dopant dissolves or is shallow.", "The remaining notes are on the crystal's structure and ground state.", "r²SCAN binds monovalent Cu in oxides too weakly against divalent Cu and the metal, by about 0.1 eV for each Cu atom in our test against measurement. So it makes Cu₂O unstable against CuO and Cu, though the real one is stable.", "r²SCAN+rVV10 puts Cu's and Ag's filled d levels too high, so such a compound's gap is typically 0.8 to 1.5 eV too narrow, and can close."], "caution": "The crystal's structure or ground state is in some doubt; see the notes after the results.", "values": {"host_band_gap_eV": 1.83, "p_type_limit_above_valence_band_eV": 0.07, "n_type_limit_below_conduction_band_eV": 0.23, "growth_for_these_limits": "the best for each doping"}, "structure": {"cell": {"a": 6.019, "b": 3.559, "c": 6.624, "beta": 117.71}, "sites": [["Bi", "2e", 0.0864, 0.25, 0.2723], ["Cu", "2e", 0.4667, 0.25, 0.8393], ["O", "2e", 0.1248, 0.25, 0.6964], ["O", "2e", 0.7994, 0.25, 0.9205]], "relaxed_in": "r²SCAN+rVV10", "starting_structure": "a calculated one from the Materials Project"}, "ground_state": {"method": "r²SCAN+rVV10", "program": "our DFT code", "energy_above_hull_meV_per_atom": 63, "magnetic_order": "none"}, "notes_on_the_results": {"notes": ["Aligned by the mean electrostatic potential, HSE06's valence-band top lies 0.66 eV below r²SCAN+rVV10's, and its conduction-band bottom 0.21 eV above r²SCAN+rVV10's, whose gap is 0.96 eV with the supercell's settings. These values leave out spin–orbit coupling, which narrows the ground state's gap by 0.07 eV. The chemical potentials are bounded by the crystal's competing phases, calculated in our DFT code with r²SCAN+rVV10 at 0 K, and by O₂ at 1000 K and 1 bar, with free energies from CODATA and the NIST-JANAF tables. Any lower form of its own formula is ignored. These energies put the crystal 63 meV per atom above its competing phases of other formulas, so it is taken as level with them, which narrows the chemical potentials' range or fixes them. No growth is in equilibrium with so unstable a crystal. Its own atoms' chemical potentials are on average 0.06 eV higher than those that are used, and one element's may be many times that, which could shift a limit either way.", "p-type limit: 0.07 eV, counted from the valence-band top into the gap. With the Fermi level there, Bi on O (5+) and Bi on Cu (2+) cost nothing. By HSE06's edges that is too near the edge to tell whether p-type doping is hindered. This is with chemical potentials, counted from the elements at 0 K, of −1.04 eV for Bi, 0.00 eV for Cu and −1.61 eV for O, in equilibrium with elemental Cu, solid Bi₂CuO₄ from the Materials Project and solid CuO from the Materials Project.", "In that growth, with the Fermi level at the valence-band top, the formation energies, in the order in which the donors would pin it, are −0.35 eV for Bi on O (5+), −0.13 eV for Bi on Cu (2+), 0.32 eV for Bi on O (4+, spin 1/2), 0.20 eV for the O vacancy (2+), 0.44 eV for interstitial Bi (3+), 0.82 eV for Cu on O (3+), 1.20 eV for Bi on O (3+), 0.58 eV for interstitial Cu (+), 1.95 eV for interstitial Bi (2+, spin 1/2), 1.06 eV for the O vacancy (+, spin 1/2), 2.39 eV for Bi on O (2+, spin 1/2), 1.99 eV for Cu on O (+), 2.05 eV for interstitial Bi (+), 2.91 eV for O on Cu (+) and 3.13 eV for Bi on O (+). Bi on O (5+) has 1 O at 2.10 Å, where O had 1 Cu at 1.82 Å and 1 Bi at 2.16 Å (of which 1 Bi is now 3.55 Å away and 1 Cu is now 2.63 Å away), and lies 1.5 Å off the site, and one Cu atom has moved 2.5 Å away from the defect's site.", "n-type limit: 0.23 eV, counted from the conduction-band bottom into the gap. With the Fermi level there, interstitial O (2−) costs nothing. By HSE06's edges that is too near the edge to tell whether n-type doping is hindered. This is with chemical potentials, counted from the elements at 0 K, of −0.70 eV for Bi, 0.00 eV for Cu and −1.78 eV for O, in equilibrium with elemental Cu, solid Bi₂CuO₄ from the Materials Project and solid Bi₂O₃ from the Materials Project.", "In that growth, with the Fermi level at the conduction-band bottom, the formation energies, in the order in which the acceptors would pin it, are −0.45 eV for interstitial O (2−), 0.04 eV for the Cu vacancy (−), 0.35 eV for O on Bi (5−), 0.39 eV for Cu on Bi (2−), 1.14 eV for O on Bi (4−, spin 1/2), 0.30 eV for interstitial O (−, spin 1/2), 0.96 eV for the Bi vacancy (3−), 0.50 eV for Cu on Bi (−, spin 1/2), 3.69 eV for Cu on O (3−), 4.15 eV for O on Bi (3−), 3.44 eV for Cu on O (2−, spin 1/2), 3.94 eV for O on Bi (2−, spin 1/2), 2.68 eV for O on Cu (−), 3.15 eV for Cu on O (−), 3.53 eV for Bi on O (−) and 5.10 eV for O on Bi (−). Where a defect costs more at a greater charge, by these energies it never takes that charge with the Fermi level in the gap. Interstitial O (2−) has 3 Bi at 2.34 to 2.55 Å, 3 Cu at 2.47 to 2.82 Å and 1 O at 2.74 Å.", "Interstitial Bi (5+), interstitial Bi (4+), O on Cu (3+), O on Cu (2+), O on Bi (+), Cu on O (2+), Bi on Cu (4+), Bi on Cu (3+) and the Bi vacancy (2−) are left out, since each doesn't hold that charge here, and takes electrons from the valence band or from distant atoms. O on Cu (3−), O on Cu (2−), Bi on O (3−) and Bi on O (2−) are left out, since each doesn't hold that charge here, and gives electrons to the conduction band or to distant atoms. Whether a defect holds a charge was tested only in PBEsol or r²SCAN, so a state that is left out might be held with the Fermi level between r²SCAN's band edge and HSE06's. The p-type limit lies beyond r²SCAN's own band edge, so such a state could pin the Fermi level sooner. A hole or an electron in a wide orbital that is made of a band's own states is taken to move with that band's edge from r²SCAN to HSE06. The formation energies above include that change, which is 0.66 eV for interstitial Bi (2+, spin 1/2), 0.42 eV for Cu on O (3−) and 0.21 eV for Cu on O (2−, spin 1/2).", "The remaining notes are on the crystal's structure and ground state.", "Learned potentials relaxed some other structures of this formula and put them higher, and DFT didn't calculate them, so one may still be lower."]}, "run_times": {"this_property": ["Our DFT code, r²SCAN single point, 2 runs (8 atoms): 7 s (80 k-points) and 12 s (288 k-points) on 4 vCPUs (AMD EPYC).", "Our DFT code, r²SCAN single point with band energies, 3 runs (8 atoms, 80 k-points): from 9 s (bands at 42 k-points) to 17 s (bands at 153 k-points) on 4 vCPUs (AMD EPYC), summing to 35 s.", "Our DFT code, HSE06 single point with band energies (8 atoms, 128 k-points, bands at 2 k-points): 60 s on 16 vCPUs (AMD EPYC).", "Our DFT code, r²SCAN single point with band energies (8 atoms, 150 k-points, bands at 4 k-points): 9 s on 4 vCPUs (AMD EPYC).", "Our DFT code, r²SCAN DFPT Γ-point phonons, permittivity and Born charges with their ground state (8 atoms, 180 k-points, further k-points of its own for the field's response): 44 s on 16 vCPUs (AMD EPYC).", "pydefect, finite-size charge corrections, 125 runs: 2 to 3 s each on 4 vCPUs, summing to 4.8 min.", "Its runs, timed or not, include those on the perfect crystal, and any on an element, but not those behind its hull of competing phases."]}}